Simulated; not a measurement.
{"formula": "EuNp(PO4)2", "space_group": "P-1", "property": "Mössbauer parameters", "of": {"nucleus": "237Np"}, "method": {"name": "r²SCAN", "program": "dft", "known_error": "In our tests its isomer shifts missed 6 measured ones by 6 mm/s on average, of a range of 92."}, "notes": ["The parameters are for atoms at rest. They are calculated with harder PAW data than usual. Velocities are for the γ ray of 59.54 keV. They are calculated without the U, on the structure and in the magnetic order that r²SCAN+U gave. The coupling is eQVzz, for the ground level's tabulated quadrupole moment Q of +3886 mb (Stone, IAEA, INDC(NDS)-0833, 2021).", "The isomer shift is against NpAl₂, from the density at the nucleus by a straight line that is fitted to the measured shifts of 6 sites. So few sites, of which only one is in a metal, make the known error itself unsure. The one of Np(VI) was missed by 16 mm/s when it was left out of the fit. We haven't compared this nucleus's calculated couplings with measured ones.", "Spin–orbit coupling is left out, which can move the gradients at and beside Eu and Np. In our tests it moved some heavy elements' by next to nothing, and Bi's in Bi₂Se₃ by over half.", "The gradients are those of the magnetic state, whose order, uneven filling of the orbitals or slight distortion can give a site a gradient or an asymmetry that the structure's symmetry forbids.", "The remaining notes are on the crystal's structure and ground state.", "r²SCAN can make the volume of a compound of divalent Eu 5% too small. It also binds trivalent Eu too weakly, by about 0.6 eV for each Eu atom beyond its usual error, in our test against measurement.", "The ground state's moments on neptunium are the spins alone, without the orbital moments that spin–orbit coupling brings. The real moments on neptunium, and their order, may be quite different, or they may vanish.", "r²SCAN+U can choose the wrong magnetic order, or give one to a crystal that really has none."], "caution": "The crystal's structure or ground state is in some doubt; see the notes after the results.", "structure": {"cell": {"a": 6.41, "b": 6.744, "c": 6.966, "alpha": 89.46, "beta": 89.66, "gamma": 76.27}, "sites": [["Eu", "2i", 0.0961, 0.2147, 0.1559], ["Np", "2i", 0.3947, 0.2806, 0.6656], ["P", "2i", 0.1149, 0.6953, 0.3404], ["P", "2i", 0.3895, 0.8034, 0.8335], ["O", "2i", 0.0003, 0.6131, 0.1747], ["O", "2i", 0.0592, 0.2417, 0.5046], ["O", "2i", 0.1961, 0.9774, 0.8848], ["O", "2i", 0.2208, 0.868, 0.2806], ["O", "2i", 0.296, 0.62, 0.7913], ["O", "2i", 0.3103, 0.5281, 0.4068], ["O", "2i", 0.4399, 0.2463, 0.007], ["O", "2i", 0.4973, 0.1218, 0.341]], "relaxed_in": "r²SCAN+U (U = 1 eV on Np)", "starting_structure": "a guess, made by putting other elements into another crystal's structure, and relaxing or resizing it with learned potentials"}, "values": {"sites": {"Np": {"isomer_shift_mm_per_s": 19, "quadrupole_coupling_mm_per_s": null}}}, "ground_state": {"method": "r²SCAN+U", "program": "dft", "energy_above_hull_meV_per_atom": 0, "magnetic_order": "ferromagnetic", "kind_of_order_is_decided_in_this_method": false}, "notes_on_the_results": {"notes": ["At Np the calculation gives a quadrupole coupling eQVzz of +46.96 mm/s, from Vzz = +24.0 at 71° to its shortest bond (to O) and η = 0.66, with Vzz in 10²¹ V/m².", "No quadrupole coupling is given as a value, since the f shell may be partly filled, and this calculation can't be relied on for which of its orbitals are filled.", "No hyperfine field is given, since at Np it usually comes mostly from the 5f electrons' orbital moment, which needs spin–orbit coupling.", "The remaining notes are on the crystal's structure and ground state.", "Its Eu has a moment of about 6 μB, which marks it as trivalent, or nearly so. The real trivalent ion has no moment in its ground state, since its orbital moment, which is left out here, cancels its spin. r²SCAN+U also puts its one empty majority-spin 4f level at or just above the Fermi level, which closes any real gap or makes it far too narrow.", "The magnetic order is undecided, since the lowest states are too close to rank with confidence.", "The electrons with a U may settle in several states, and this is the lowest that a search found in this cell.", "The ground state's Fermi level lies less than 0.1 eV above a gap of about 0.4 eV, with 2 electrons between them for every 24 atoms, and less than 0.1 eV below a gap of about 1.9 eV, with 2 holes between them for every 24 atoms. r²SCAN puts europium's filled 4f states too high, which often closes a gap, and then makes its magnetic order unreliable. In that functional the crystal's electrons nearly fill whole bands, so the real one may well be a semiconductor."]}, "run_times": {"this_property": ["r²SCAN single point (24 atoms, 36 k-points, spin-polarised): 4.1 min on 16 vCPUs (AMD EPYC).", "r²SCAN single point (24 atoms, 300 k-points, spin-polarised): 35 min on 32 vCPUs (Intel Xeon).", "r²SCAN single point, with its SCF unconverged (24 atoms, 300 k-points, spin-polarised): 23 min on 16 vCPUs (Intel Xeon).", "r²SCAN single point with electric field gradients, with its SCF unconverged (24 atoms, 672 k-points, spin-polarised, 800 eV cutoff): 30 min on 32 vCPUs (Intel Xeon).", "r²SCAN single point with electric field gradients, with its SCF unconverged (24 atoms, 300 k-points, spin-polarised, 800 eV cutoff): 39 min on 16 vCPUs (Intel Xeon).", "r²SCAN single point with electric field gradients (24 atoms, 672 k-points, spin-polarised, 800 eV cutoff): 28 min on 32 vCPUs (Intel Xeon).", "r²SCAN single point with electric field gradients (24 atoms, 300 k-points, spin-polarised, 800 eV cutoff): 27 min on 16 vCPUs (Intel Xeon).", "Together these used 75 vCPU-hours."]}}